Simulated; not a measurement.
{"formula": "Sr2Pd2Pt", "space_group": "Immm", "property": "optical response and colour of a metal", "method": {"name": "r²SCAN", "program": "dft", "known_error": "In our tests on 21 metals, its reflectance near 633 nm missed the measured one by 4 percentage points in the median, but by 19 to 28 in copper, TiN and AuAl₂, and in an earlier test by 38 in VN."}, "notes": ["The spectrum is that of independent particles, without local fields or spin–orbit coupling. The free electrons' damping isn't calculated, but taken as 0.1 eV. The transitions between bands are smeared by 0.1 eV, and their lifetimes, which would smooth peaks and dips, are left out.", "A reflectance is a flat surface's at normal incidence, and the colour is that of its mirror reflection in daylight. They and ε are means over polarisations. The film is free-standing and has that mean ε, and the sunlight is AM1.5G. The sphere is far smaller than the wavelength, and a value for a range is a mean over photon energy. The dip is the lowest clear local minimum from 390 to 750 nm, and its place is only rough.", "The lowest plasmon is taken as the first energy at which ε₁ rises through zero with an ε₂ under 2, or under 5 if that zero is sharp. The strongest peak of energy loss can lie far higher."], "values": {"unscreened_plasma_energy_of_free_electrons_eV": 3.01, "least_unscreened_plasma_energy_over_polarisations_eV": 2.33, "polarisation_of_plasmon_and_onset": "along a", "lowest_plasmon_eV": 6.87, "interband_onset_eV": null, "reflectance_percent": {"450 nm": 46, "550 nm": 43, "633 nm": 43, "650 nm": 44}, "permittivity_at_633_nm": {"ε1": 1.5, "ε2": 11}, "dip_in_reflectance": {"wavelength_nm": 580, "reflectance_percent": 42}, "interband_ε2": {"0.5 eV": 50, "0.75 eV": 26, "1 eV": 21, "1.25 eV": 19, "1.5 eV": 16, "2 eV": 11, "3 eV": 11, "5 eV": 5.0}, "colour_CIELAB": {"L*": 72, "a*": -1, "b*": -3, "C*": 3}, "sunlight_absorbed_by_an_opaque_piece_percent": 51, "daylight_through_a_10_nm_film_percent": 35, "width_of_hyperbolic_range_eV": 0.0, "absorption_of_a_small_sphere_in_water_um2_per_um3": {"400 to 700 nm": 16, "700 to 1350 nm": 7.0}, "mean_interband_ε2_from_800_to_2500_nm": 24}, "structure": {"cell": {"a": 4.638, "b": 5.543, "c": 8.992}, "sites": [["Sr", "4i", 0, 0, 0.3022], ["Pd", "4g", 0, 0.2538, 0], ["Pt", "2b", 0, 0.5, 0.5]], "relaxed_in": "r²SCAN", "starting_structure": "a calculated one from the Alexandria database"}, "ground_state": {"method": "r²SCAN", "program": "dft", "energy_above_hull_meV_per_atom": 39, "magnetic_order": "none"}, "notes_on_the_results": {"notes": ["The free electrons' plasma energy is 3.01 eV (3.5 along a, 3.0 along b and 2.3 along c). The plasmon is given for light polarised along a, where the crystal conducts best. That polarisation's ε₁ first rises through zero at 1.94 eV, but with an ε₂ of 12 that is too damped to count as a plasmon. The lowest zero that is sharp, or has little loss, is the plasmon at 6.87 eV. By axis, the lowest plasmons are: 6.87 eV (a zero at 1.94 eV is too damped) along a, 7.09 eV (a zero at 0.75 eV is too damped) along b and none under 8 eV (a zero at 0.57 eV is too damped) along c.", "For light polarised along a, the ε₂ of the transitions between bands is already over 1 at 0.3 eV, the lowest energy that is looked at, so no onset is given. A clear window, in which it stays under 1 just above the plasmon, is looked for only where the plasmon lies under 5 eV.", "At 633 nm, by axis, ε is 0.49 + 12i along a, −4.0 + 16i along b and 8.0 + 5.6i along c. Depending on the polarisation, it reflects 44% along a, 55% along b and 29% along c, a contrast of 27 points by the unrounded values.", "The absorption of a small sphere of it in water has no strong, clear peak between 0.5 and 5 eV, but rises to 110 μm² per μm³ by 5 eV. The sphere's plasmon needs ε₁ near −3.5 and a small ε₂.", "From 0.57 eV to 4.75 eV, ε₁ is negative for one polarisation and positive for another, and that is the widest of several such stretches. But to count as hyperbolic it has to be larger in size than ε₂ in both, and no such range is 0.05 eV wide. Within that stretch it comes nearest at 4.40 eV, where ε is −2.9 + 4.3i along a, −2.9 + 4.9i along b and 4.6 + 8.7i along c."]}, "run_times": {"this_property": ["r²SCAN single point with independent-particle optics (5 atoms, 576 k-points, 288-point k-mesh for the optics, 96 bands, k·p interpolation between the k-points): 76 s on 4 vCPUs (AMD EPYC)."]}}